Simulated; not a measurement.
{"step": "Al(N(CH3)2)3I* → Al(N(CH3)2)2I* + N(CH3)2*", "face": "D0₂₃-ZrAl₃(110)", "about": "Part of a network of reactions for the thermal atomic layer deposition of ZrAl3 on itself. The slab was cut from the crystal at rev-vdW-DF2's lattice (a = 4.007, c = 17.296 Å), and is 8.6 Å thick, with its lowest 57% of atoms held and Al outermost. In rev-vdW-DF2 it had the lowest surface energy of 26 endings of 5 low-index faces that aren't polar, each in its smallest cell, at chemical potentials midway between those of the film's equilibria with its two neighbouring solids. In rev-vdW-DF2's tests of this slab with Cl, CO and an adatom, a finer k-mesh than the energies' moved an energy of adsorption by up to 0.03 eV (1.9%), a wider cell (where the site was the same) by 0.01 eV (0.7%), and more held layers by 0.05 eV (3.6%), where the percentages are of those energies' mean size. The film is taken to be this form of the crystal, though it may grow in another, or be amorphous.", "method": "Plane-wave PAW DFT in our DFT code. rev-vdW-DF2 made the structures and vibrations, from starts that learned potentials proposed, and r²SCAN+rVV10, optB88-vdW and RPBE are single points on those structures. optB88-vdW is close kin to rev-vdW-DF2, so their agreement shows little, and RPBE has no dispersion, so it binds large fragments too weakly. A star marks what is adsorbed. Each fragment is alone in its cell on a clean face, where a film that grows is crowded and rough. Energies are electronic, with no zero-point energy unless they say so. The slab is Al110Zr30, with its lowest 80 atoms held, in a cell of 2.45 nm² by 27.5 Å, with a dipole correction. Its k-mesh is 2×2 shifted for structures and 2×2 shifted for energies, which are extrapolated from a Gaussian smearing of 0.2 eV. Each energy had a search for lower electronic states. rev-vdW-DF2's also tested for a magnet, and the other methods have spin only where it found one. Wavenumbers are with the slab held still, so by the reduced mass the stretch of a bond to one of its atoms is too low, by up to about half where that atom is much the lighter. Reactants and products are each at their lowest found, and apart, from runs that aren't among those timed here. Atoms count as bonded within 1.22 times the sum of their covalent radii plus 0.1 Å, and hollows of different stacking aren't told apart.", "search": "The learned potential PET-MAD began 18 scans and 40 guesses with the bonds half made, and refined the lowest, which it also tried at 24 other places. Another learned potential climbed from 32 copies of the lowest tops. DFT tried 4 of the lowest paths, and a lower one may exist. Moves between sites and conformers are taken to be faster than the step. One calculator jumped between all these structures, which is the likely cause of any warning on its trajectory's energy.", "known_errors": ["Against 15 barriers of small molecules on Ru, Rh, Ir and NiAl, derived from measurements (three are those of functionals that match molecular beams, one of them RPBE), the mean absolute error was 0.41 eV (46% of the mean size) in rev-vdW-DF2, 0.50 (55%) in r²SCAN+rVV10, 0.35 (39%) in optB88-vdW and 0.16 (18%) in RPBE. On average rev-vdW-DF2 put the 7 from the gas 0.56 eV (77%) too low, the 5 splittings on the surface 0.29 eV (31%) too low and the 3 recombinations 0.28 eV (22%) too high. In rev-vdW-DF2, 29 differences between them of over 0.2 eV (0.87 on average) were 58% off, and 86% had the right sign. So rev-vdW-DF2 missed our pass mark (0.2 eV and 25%, with differences under 50% off and 85% right in sign). RPBE met it. Trends between faces are barely tested. No measured case had a halogen, a precursor or a large ligand, or was on Mo or a silicide.", "In all 26 whole reactions that were checked against tabulated enthalpies (of metal halides, carbonyls and RuO₄), all four methods put the way from the gaseous precursor to the film too far uphill, by a mean 1.6 to 1.9 eV a molecule (47% to 57% of the mean size). Their spread doesn't show this error, and how it's shared among the steps is unknown.", "A random 162 steps were searched again on PET-MAD alone, about three times as hard and from another seed. In rev-vdW-DF2 its top was over 0.1 eV lower (about 14% of a typical barrier) in 24, and that much higher in 11. Only 10 of the lower ones were converged saddles that lead to the products, and those were at most 0.5 eV lower.", "As a test of the program alone, VASP made r²SCAN+rVV10 single points on the same structures for 1099 steps of smaller fragments without spin. Its barriers differed from our DFT code's by a mean 0.004 eV (0.6% of their mean size), and by at most 0.03."], "outcome": "The top is a saddle that was converged on DFT's forces, with a negative curvature along its mode. DFT relaxations from its two sides gave the structures before and after it. Those could stop at 0.05 eV/Å, so either may be a shelf and no true minimum.", "top_above_the_reactants_eV": {"rev-vdW-DF2": 0.31, "r²SCAN+rVV10": 0.39, "optB88-vdW": 0.41, "RPBE": 0.67, "range": "0.36 eV, 81% of their mean size (0.10 eV without RPBE)"}, "reaction_energy_eV": {"rev-vdW-DF2": -1.34, "r²SCAN+rVV10": -1.39, "optB88-vdW": -1.18, "RPBE": -1.15, "range": "0.24 eV, 19% of their mean size (0.21 eV without RPBE)", "signs": "agree"}, "rates": {"about": "By transition-state theory, at kT/h over the highest in free energy of the top and the two sides, with no tunnelling, diffusion or count of equivalent paths. Where two fragments meet, a constant is per site, and is to be multiplied by both coverages. The adsorbate's atoms vibrate harmonically on a rigid slab, with imaginary modes and those under 50 cm⁻¹ raised to that, which understates the entropy of what is loosely bound.", "°C": [200, 300, 400], "forward": {"rev-vdW-DF2_zero_point_change_to_the_top_eV": -0.03, "rev-vdW-DF2_prefactor_over_the_top_at_300_°C_per_s": "4.5e+11", "log10_rate_constant_per_s": {"rev-vdW-DF2": [8.7, 9.2, 9.6], "r²SCAN+rVV10": [7.9, 8.5, 9.0], "optB88-vdW": [7.7, 8.4, 8.9], "RPBE": [4.9, 6.1, 6.9], "range": [3.8, 3.1, 2.7], "range_without_RPBE": [1.0, 0.8, 0.7]}}, "backward": {"rev-vdW-DF2_zero_point_change_to_the_top_eV": -0.03, "rev-vdW-DF2_prefactor_over_the_top_at_300_°C_per_s": "2.4e+12", "log10_rate_constant_per_s": {"rev-vdW-DF2": [-4.9, -1.9, 0.2], "r²SCAN+rVV10": [-6.3, -3.0, -0.7], "optB88-vdW": [-4.3, -1.3, 0.7], "RPBE": [-6.7, -3.4, -1.0], "range": [2.4, 2.1, 1.7], "range_without_RPBE": [2.0, 1.7, 1.4]}}}, "in_rev-vdW-DF2": {"apart": {"Al(N(CH3)2)3I*": "N to 1 Al (×2)", "Al(N(CH3)2)2I*": "Al to 2 Al and 1 Zr; N to 1 Al (×2)", "N(CH3)2*": "N to 2 Al"}, "along_the_path": {"before": {"eV_against_the_top_on_the_structures_mesh": -0.27, "parting_Al1–N6_Å": 2.04, "bonded": "Al to 1 Al; N to 1 Al (×3)"}, "top": {"eV_against_the_top_on_the_structures_mesh": 0.0, "parting_Al1–N6_Å": 2.73, "bonded": "Al to 2 Al and 1 Zr; N to 1 Al (×3)"}, "after": {"eV_against_the_top_on_the_structures_mesh": -0.32, "parting_Al1–N6_Å": 4.05, "bonded": "Al to 2 Al and 1 Zr; N to 1 Al (×3)"}}, "at_the_top": {"bonds_to_the_slab_Å": {"Al1–Al(s)": [2.95, 3.03], "Al1–Zr(s)": [3.43], "N6–Al(s)": [1.91], "N15–Al(s)": [2.01], "N24–Al(s)": [2.0]}, "own_bonds_Å": {"C2–N6": 1.47, "N6–C7": 1.47, "Al1–N15": 1.98, "C11–N15": 1.48, "N15–C16": 1.48, "Al1–N24": 2.04, "C20–N24": 1.49, "N24–C25": 1.48, "Al1–I29": 2.66}, "bader_charge_e": -1.65, "bader_charges_e": {"Al1": 1.72, "C2": 0.3, "N6": -1.37, "C7": 0.31, "C11": 0.28, "N15": -1.52, "C16": 0.28, "C20": 0.28, "N24": -1.5, "C25": 0.27, "I29": -0.68}, "work_function_eV": {"clean": 4.21, "with_it": 4.28}, "d_band_centre_of_the_bonded_atoms_when_clean_eV": 1.24, "largest_move_of_a_slab_atom_Å": 0.25, "wavenumbers_cm-1": "69i 39 52 68 84 90 108 139 161 170 172 199 207 208 215 233 241 245 250 257 270 291 306 311 330 345 377 380 467 485 499 510 528 871 887 894 1002 1013 1017 1062 1063 1069 1076 1087 1090 1115 1126 1132 1189 1190 1200 1372 1372 1376 1389 1396 1399 1403 1405 1408 1421 1424 1425 1429 1436 1445 1447 1454 1462 2825 2848 2849 2859 2881 2907 2910 2924 2934 2941 2964 2967 2968 2972 2975 3010 3029 3052", "structure_Å": "Al1 0.00 0.00 1.92; C2 1.76 2.80 2.71; H3 1.59 2.68 3.79; H4 2.46 3.63 2.54; H5 0.78 3.10 2.27; N6 2.24 1.54 2.12; C7 3.39 1.10 2.93; H8 3.86 0.21 2.50; H9 4.16 1.89 2.99; H10 3.06 0.86 3.96; C11 -0.11 -2.94 2.59; H12 0.45 -3.89 2.49; H13 -0.20 -2.68 3.65; H14 -1.10 -3.12 2.16; N15 0.61 -1.88 1.84; C16 2.02 -1.94 2.28; H17 2.64 -1.23 1.71; H18 2.10 -1.70 3.36; H19 2.44 -2.95 2.12; C20 -2.80 -1.11 2.63; H21 -3.88 -0.87 2.57; H22 -2.68 -2.12 2.21; H23 -2.49 -1.10 3.68; N24 -2.03 -0.11 1.84; C25 -2.55 1.21 2.25; H26 -3.63 1.31 2.01; H27 -2.02 2.03 1.74; H28 -2.43 1.34 3.34; I29 0.05 0.31 4.56; Zr(s) 0.22 0.61 -1.45; Al(s) 0.38 -2.07 -0.15; Al(s) -2.19 -0.46 -0.12; Al(s) 2.43 1.57 0.22"}}, "notes": ["Whatever has over nine atoms other than H is in a wider cell than the rest. Each energy is taken against its own cell's clean slab."], "run_times": ["a search for a fragment's poses with the learned potential PET-MAD (169 atoms): 1,738 s on 16 vCPUs (AMD EPYC).", "a search for a step's saddles with the learned potential PET-MAD (169 atoms): 1,572 s on 16 vCPUs (Intel Xeon).", "rev-vdW-DF2 search for a saddle and its ends in our DFT code, with the learned potential PET-MAD choosing the steps, 2 runs (169 atoms): 1,028 to 1,760 s each on 16 vCPUs (AMD EPYC).", "rev-vdW-DF2 relaxation of a slab in our DFT code (140 atoms): 65 s on 16 vCPUs (AMD EPYC).", "rev-vdW-DF2 single point on a slab in our DFT code, with a search for lower electronic states, 3 runs (140 to 169 atoms): 54 to 376 s each on 16 vCPUs (AMD EPYC).", "r²SCAN+rVV10 single point on a slab in our DFT code, with a search for lower electronic states, 2 runs (140 to 169 atoms): 318 to 391 s each on 16 vCPUs (Intel Xeon).", "optB88-vdW single point on a slab in our DFT code, with a search for lower electronic states, 2 runs (140 to 169 atoms): 87 to 107 s each on 16 vCPUs (Intel Xeon).", "RPBE single point on a slab in our DFT code, with a search for lower electronic states, 2 runs (140 to 169 atoms): 33 to 103 s each on 16 vCPUs (AMD EPYC, Intel Xeon).", "searches for saddles and their ends with a learned potential, and not DFT (169 atoms): 31 s on one shared H100.", "rev-vdW-DF2 force constants of an adsorbate by finite differences in our DFT code, 5 runs (169 atoms): 1,316 to 3,229 s each on 16 vCPUs (AMD EPYC, Intel Xeon)."]}